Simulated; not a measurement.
{"formula": "C19H14Cl2O3", "space_group": "P2_1", "property": "band gap", "method": {"name": "HSE06, without phonons or spin–orbit coupling, but for the values that name the coupling", "program": "dft", "known_error": "In our tests on crystals of molecules or rare-gas atoms, HSE06's gap was 2 to 4.6 eV narrower than our G₀W₀'s and 3.8 narrower than one measured band gap, though 0.3 above one edge of absorption."}, "notes": ["Coordinates of k are in the reciprocal axes of the conventional cell."], "structure": {"cell": {"a": 8.017, "b": 5.527, "c": 17.986, "beta": 92.46}, "sites": [["C", "2a", 0.0054, -0.004, 0.1736], ["C", "2a", 0.0358, 0.9421, 0.2529], ["C", "2a", 0.1397, 0.6127, 0.8348], ["C", "2a", 0.1387, 0.1573, 0.4472], ["C", "2a", 0.1812, 0.3592, 0.4055], ["C", "2a", 0.1957, 0.1385, 0.5208], ["C", "2a", 0.2157, 0.6382, 0.7613], ["C", "2a", 0.2667, 0.3749, 0.0941], ["C", "2a", 0.2809, 0.5404, 0.4376], ["C", "2a", 0.2946, 0.3213, 0.5538], ["C", "2a", 0.2936, 0.4592, 0.1664], ["C", "2a", 0.3373, 0.5227, 0.5115], ["C", "2a", 0.3492, 0.2916, 0.633], ["C", "2a", 0.353, 0.1718, 0.0708], ["C", "2a", 0.3853, 0.5081, 0.756], ["C", "2a", 0.4047, 0.3416, 0.2152], ["C", "2a", 0.4338, 0.5, 0.6746], ["C", "2a", 0.4621, 0.052, 0.1203], ["C", "2a", 0.4891, 0.1351, 0.1929], ["H", "2a", 0.0903, 0.945, 0.1314], ["H", "2a", 0.0611, 0.0163, 0.4222], ["H", "2a", 0.1349, 0.3777, 0.3483], ["H", "2a", 0.1629, -0.0162, 0.5541], ["H", "2a", 0.1984, 0.6778, 0.8863], ["H", "2a", 0.2309, 0.8273, 0.7444], ["H", "2a", 0.2272, 0.6162, 0.1854], ["H", "2a", 0.3107, 0.6981, 0.405], ["H", "2a", 0.3701, 0.3219, 0.7753], ["H", "2a", 0.4076, 0.6731, 0.6476], ["H", "2a", 0.4148, 0.6658, 0.5355], ["H", "2a", 0.425, 0.4129, 0.271], ["H", "2a", 0.4312, 0.9684, 0.3271], ["H", "2a", 0.4734, 0.3929, 0.8988], ["O", "2a", 0.0955, 0.5299, 0.7096], ["O", "2a", 0.1517, 0.84, 0.2847], ["O", "2a", 0.3299, 0.0981, 0.6646], ["Cl", "2a", 0.121, 0.5184, 0.0361], ["Cl", "2a", 0.327, 0.0651, 0.9807]], "relaxed_in": "r²SCAN+rVV10", "starting_structure": "a measured one from the Crystallography Open Database"}, "values": {"band_gap_eV": 4.39, "gap_type": "direct", "valence_top_at": "zone-boundary point k = (0.5, 0.5, −0.5)", "conduction_bottom_at": "zone-boundary point k = (0.5, 0.5, −0.5)", "least_direct_gap_eV": 4.39, "band_gap_with_spin_orbit_eV": 4.39}, "ground_state": {"method": "r²SCAN+rVV10", "program": "dft", "energy_above_hull_meV_per_atom": 235, "band_gap_eV": 3.45, "magnetic_order": "none"}, "notes_on_the_results": {"notes": ["Spin–orbit coupling doesn't change the gap in r²SCAN on this structure, and so is taken not to change HSE06's."]}, "run_times": {"this_property": ["HSE06 single point with band energies (76 atoms, 8 k-points, bands at 6 k-points): 70 s on 32 vCPUs (Intel Xeon).", "r²SCAN single point, 2 runs (76 atoms): 18 s (12 k-points) and 57 s (60 k-points) on 16 vCPUs (Intel Xeon).", "r²SCAN single point with band energies, 3 runs (76 atoms, 12 k-points): from 16 s (bands at 17 k-points) to 78 s (bands at 61 k-points) on 16 vCPUs, summing to 2.8 min.", "r²SCAN+SOC single point with band energies (76 atoms, 12 k-points, with a search for the band edges over many further k-points): 5.1 min on 16 vCPUs (Intel Xeon).", "Together these used 3.1 vCPU-hours.", "Of these, the runs added for a study of the band edges with spin–orbit coupling (methods run: r²SCAN, r²SCAN+SOC) used 2.4 vCPU-hours.", "A calculation may also rest on runs that weren't added for it."]}}